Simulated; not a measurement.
{"formula": "Sr3Ce2PuAs6", "space_group": "C2/m", "property": "magnetic ground state among collinear orders", "method": {"name": "r²SCAN+rVV10", "program": "dft", "known_error": "On compounds of Ce, Yb and the actinides in our tests, it told rightly whether a magnet has a net moment or is an antiferromagnet in 29 of 41, and gave moments to 30 of 43 that have no magnetic order."}, "notes": ["The moments are spins alone, and a site's is that within a sphere whose radius is about 0.4 of its atom's shortest bond.", "A label such as As1 counts that element's sites, in the structure's order.", "The values with spin–orbit coupling rest on a further run, with no atom moved and the spins started along c. All the others leave it out. A small change in an actinide's spin doesn't show that the coupling matters little.", "r²SCAN leaves the 4f electron of trivalent Ce at the Fermi level, which can make an insulator a metal. A partly filled 4f shell has several states in r²SCAN, and a calculation can end in one that is up to 0.1 eV per atom above the lowest.", "A partly filled 5f shell has several states in r²SCAN, and a calculation can end in one that is up to 0.1 eV per atom above the lowest, with another gap and another ranking of the magnetic orders.", "The moments on plutonium are the spins alone, without the orbital moment, which opposes the spin and is usually as large or larger. The real moments on plutonium, and their order, may be quite different, or they may vanish. With five 5f electrons plutonium's real moment is about 1 μB at most, and with six it is zero, so a larger spin here doesn't mean a larger real moment."], "caution": "Some of these results are doubtful; see the notes after them.", "structure": {"cell": {"a": 7.426, "b": 12.879, "c": 7.492, "beta": 109.34}, "sites": [["Sr", "2a", 0, 0, 0], ["Sr", "4g", 0, 0.3329, 0], ["Ce", "4h", 0, 0.1666, 0.5], ["Pu", "2d", 0, 0.5, 0.5], ["As", "4i", 0.2425, 0, 0.7198], ["As", "8j", 0.2386, 0.3343, 0.7198]], "relaxed_in": "r²SCAN+rVV10", "starting_structure": "a calculated one from the Alexandria database"}, "values": {"magnetic_order": "antiferromagnetic", "kind_of_order_is_decided_in_this_method": true, "net_moment_μB_per_formula_unit": 0.0, "site_moments_μB": {"Pu": [4.4, -4.4], "As1": [0.05, -0.05], "As2": [0.05, -0.05]}, "with_spin_orbit": {"sizes_of_spin_moments_μB": {"Pu": 4.13}}, "without_it_on_the_same_k_points": {"sizes_of_spin_moments_μB": {"Pu": 4.4}}, "list_of_orders": [{"order": "spins opposed in half of the Pu–Pu pairs at 7.42 Å, all at 7.44 Å and all at 7.49 Å", "energy_meV_per_magnetic_atom": -2.9}, {"order": "spins opposed in none of the Pu–Pu pairs at 7.42 Å, none at 7.44 Å and all at 7.49 Å", "energy_meV_per_magnetic_atom": -2.9}, {"order": "the ground state's order (spins opposed in half of the Pu–Pu pairs at 7.42 Å, all at 7.44 Å and none at 7.49 Å)", "energy_meV_per_magnetic_atom": -2.1}, {"order": "parallel spins", "energy_meV_per_magnetic_atom": 0}, {"order": "spins opposed in all of the Pu–Pu pairs at 7.42 Å, none at 7.44 Å and all at 7.49 Å", "energy_meV_per_magnetic_atom": 1.3}]}, "ground_state": {"method": "r²SCAN+rVV10", "program": "dft", "energy_above_hull_meV_per_atom": 5}, "notes_on_the_results": {"notes": ["By their coarse meshes of k-points, the list's energies can be several meV off.", "Spins are opposed in 2/3 of the Pu–Pu pairs at 7.43 Å and in none at 7.49 Å. The spins form alternating (110) layers, 6.2 Å apart. With its spins parallel, the net moment is 4.00 μB per formula unit, which counts the spin outside the spheres too.", "This is the lowest state found from six collinear starts. The list's distances and energies, per Pu, are from rougher runs with fewer k-points, on the structure relaxed from parallel spins. With the two compared states relaxed and with the full k-points, this state lies 4.7 meV per Pu below parallel spins. The order that is lowest in the list has no final run to set against this one, so the pattern of the opposed spins is in doubt. The list leaves out further states, from +1.8 up.", "The ground state's band edges weren't searched for again with spin–orbit coupling, so its gap with that may be too wide.", "In r²SCAN+rVV10, a gap as narrow as this crystal's is often half the real one, or less.", "Its Ce comes out tetravalent, with no moment, which is doubtful in a compound without N, O, F or Cl: in our tests Ce was trivalent in all 30 such compounds that had a gap and a measured structure, though most of their formulas ask for that. So the real crystal, if it exists, may have moments on Ce, and then a narrower gap or none, whatever the method's usual error."]}}